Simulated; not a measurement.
{"formula": "PaOsPO", "space_group": "P4/nmm", "property": "relaxed structure and formation energy", "method": {"name": "r²SCAN", "program": "dft", "known_error": "On compounds of Pa to Cm in our tests, with or without rVV10, it missed over 50 measured formation enthalpies by 0.07 to 0.08 eV per atom and 147 volumes by 2.2% on average. Its competing phases and elements may have used any of our builds. Put on one zero, their energies agreed within 0.13 meV per atom in nine of ten, but about one magnetic run in fifty ended in another state."}, "notes": ["A learned potential took the relaxation's first steps, and DFT finished it. No distortion of lower symmetry was looked for, except any that an order of spins or orbitals brings, so the crystal may be unstable against one.", "The values with spin–orbit coupling rest on a further run, with no atom moved. All the others leave it out. With Pa to Cm we haven't tested the coupling's effect on the formation energy against measurement, and it can differ much between functionals and between programs. The states at the Fermi level that it has with the coupling are averaged over about 0.1 eV.", "The hull is built from a list of measured and predicted phases of these elements, in the same method. Most of those were relaxed by a learned potential and then loosely by DFT, which in a few left the potential's cell as it was.", "In our tests the cohesive energies of 22 transition metals missed by 0.4 eV per atom on average, and a compound carries its elements' errors in proportion.", "In our tests the cohesive energies of Th to Cm missed by up to 1 eV per atom.", "Our list of phases has no other structure of this formula, so none was compared.", "Few compounds of Pa have been made, so a missing competing phase is likelier than usual.", "Protactinium has no stable isotope, so this crystal is radioactive."], "caution": "Some of these results are doubtful; see the notes after them.", "structure": {"origin_choice": 2, "cell": {"a": 3.966, "c": 7.681}, "sites": [["Pa", "2c", 0.25, 0.25, 0.3301], ["Os", "2a", 0.75, 0.25, 0], ["P", "2c", 0.25, 0.25, 0.8384], ["O", "2b", 0.75, 0.25, 0.5]], "relaxed_in": "r²SCAN", "before_relaxation": {"source": "a calculated one from the Alexandria database", "space_group": "P4/nmm", "origin_choice": 2, "cell": {"a": 3.977, "c": 7.712}, "sites": [["Pa", "2c", 0.25, 0.25, 0.3305], ["Os", "2a", 0.75, 0.25, 0], ["P", "2c", 0.25, 0.25, 0.8355], ["O", "2b", 0.75, 0.25, 0.5]]}}, "values": {"formation_energy_eV_per_atom": -2.007, "energy_above_hull_meV_per_atom": 0, "cohesive_energy_eV_per_atom": 7.19, "band_gap_eV": 0.06, "gap_is_direct": true, "least_direct_gap_eV": 0.06, "density_g_per_cm3": 12.87, "volume_Å3_per_atom": 15.1, "magnetic_order": "none", "formation_energy_with_spin_orbit_eV_per_atom": -2.014, "band_gap_with_spin_orbit_eV": 0.0, "states_at_fermi_level_with_spin_orbit_per_eV_per_atom": 0.08, "dimensions_of_bonding": 3, "is_polar": false, "nearest_neighbours_Å": {"Os–P": 2.34, "Pa–O": 2.37}, "neighbours": {"Pa": "4 O at 2.37 Å, 4 P at 3.09 Å and 4 Os at 3.22 Å [1 more P at 3.78 Å]", "Os": "4 P at 2.34 Å, 4 Os at 2.80 Å and 4 Pa at 3.22 Å [OsP₄ tetrahedron, angles 106 to 116°]", "P": "4 Os at 2.34 Å and 4 Pa at 3.09 Å", "O": "4 Pa at 2.37 Å"}, "shortest_distances_of_other_pairs_Å": {"Pa–Pa": 3.83}, "lowest_mixture_of_other_formulas": [{"formula": "PaOs2P2", "space_group": "P4/nmm", "share_of_atoms": 0.625, "formation_energy_eV_per_atom": -0.848, "structure_is_from": "OQMD"}, {"formula": "PaO2", "space_group": "Fm-3m", "share_of_atoms": 0.375, "formation_energy_eV_per_atom": -3.833, "structure_is_from": "the Materials Project"}], "energy_above_that_mixture_meV_per_atom": -40}, "notes_on_the_results": {"notes": ["With a gap as narrow as this crystal's, r²SCAN can put the wrong valley lowest, as it does in Ge.", "Through its 4 P and 4 O, Pa shares faces with 4 Pa, edges with 4 Pa and 4 Os, and corners with 4 Pa and 8 Os. Through its 4 P, Os shares edges with 4 Pa and 4 Os, and corners with 8 Pa and 4 Os (Os–P–Os 116°).", "The formation energy is relative to tetragonal Pa, hcp Os, black P (measured enthalpies usually start from red P or else from white P, which lies higher) and O₂ molecules.", "The relaxed crystal is itself among the listed phases, one from Alexandria.", "No lower state came from starting with parallel spins.", "The band gap is direct, at Z.", "With spin–orbit coupling it has no gap, as the valence and conduction bands touch.", "In r²SCAN, a gap as narrow as this crystal's is often half the real one, or less."]}, "run_times": {"relaxation_and_ground_state": ["The learned potential PET-MAD, first guess at the structure, which DFT may not use (8 atoms): 11 s on 4 vCPUs (Intel Xeon).", "r²SCAN single point, 7 runs (8 atoms): from 6 s (294 k-points, light settings) to 24 s (810 k-points) on 4 vCPUs, summing to 95 s.", "r²SCAN relaxation (8 atoms, 150 k-points, 7 steps): 21 s on 4 vCPUs (Intel Xeon).", "r²SCAN single point with band energies, 2 runs (8 atoms, 384 k-points): 10 s (bands at 187 k-points) and 18 s (bands at 20 k-points) on 4 vCPUs.", "r²SCAN+SOC single point with band energies (8 atoms, 216 k-points, bands at 11 k-points): 8 s on 16 vCPUs (Intel Xeon).", "r²SCAN+SOC single point with density of states (8 atoms, 144 k-points, 1,152-point k-mesh for the density of states): 17 s on 16 vCPUs (AMD EPYC).", "Together these used 17 vCPU-minutes."]}}